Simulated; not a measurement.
{"subject": "Diffusion of one Bi adatom on Mo(110)", "series": ["Adatoms on Mo(110), in which the adatom changes", "Bi adatoms on metals' bcc (110) faces, in which the substrate's metal changes"], "substrate": "The cell has Mo₆₄ and one adatom, in 10.89 × 10.89 Å at 109°, and is 22.2 Å high. It was cut from the bcc crystal (a = 3.143 Å in r²SCAN+rVV10), with close-packed rows along x, and its lowest 32 atoms are held. The clean slab was relaxed in each semilocal method, also from one random shake, which found nothing lower by over 0.02 eV. No other reconstruction was tried, whatever the real face does.", "method": {"r²SCAN+rVV10": "Plane-wave PAW in the DFT code, with a cutoff of 450 eV (the middle of a smooth one), 3 × 3 k-points centred on Γ, Gaussian smearing of 0.15 eV extrapolated to zero, and a dipole correction. Sites and saddles were run without spin, unless a test of each found a lower magnetic state. Each site and saddle is converged to 0.03 eV/Å on DFT's own forces, and each saddle's DFT curvature along its path is negative or nearly zero, unless a doubt says otherwise. Forces had an SCF tolerance of 1e-6 eV an atom, which is looser than the default. Each energy had the default, and the program's search for lower electronic states.", "PBEsol": "Converged in the same way at its own lattice constant (-0.4%), with a cutoff of 420 eV. Its points began at r²SCAN+rVV10's, and it had no search of its own for other sites or paths.", "RPBE": "Converged in the same way at its own lattice constant (+1.0%), with a cutoff of 420 eV. Its points began at r²SCAN+rVV10's, and it had no search of its own for other sites or paths.", "search": "The learned potential PET-MAD-S v1.6.0 and then PET-OMAD-S v1.0.0, corrected to this case's 10 r²SCAN+rVV10 points, proposed the structures. From 6 unlike places it found 1 site and traced 2 paths between sites, and 4 exchanges with one surface atom, of which DFT followed the lowest if it came within about 0.6 eV of the hops. Every energy here is DFT's, but which sites a saddle joins, and the stability of each point in other directions, rest on that corrected potential. An exchange that DFT didn't follow can still end far below the adatom's lowest site.", "left_out": "The energies have no zero-point or thermal part, and no spin–orbit coupling. The cell is neutral, and the surface has no defects but those named."}, "known_errors": ["Against 87 measured barriers on flat faces, mostly of metals, r²SCAN+rVV10's median error is 26% (0.08 eV), more often too high than too low, which misses our mark of 20%. Between cases that share an adatom or a substrate and differ by over 0.1 eV, it has the right order in 169 of 186 pairs, with a mean error of 47% of the mean difference. The measurements have errors too, and those of different laboratories sometimes differ severalfold. On the 67 that all three have, the median errors are 25% in r²SCAN+rVV10, 26% in PBEsol and 19% in RPBE.", "Against 26 measured adsorption energies of metal atoms, nearly all on metals, r²SCAN+rVV10's median error is 26% (0.53 eV; always guessing the measured median gives 15%), and it binds too strongly in 21. That misses our mark of 10%.", "A harder search from other starts, begun on another potential, was made for 24 random cases of this sort. It changed none of 31 barriers by over 0.03 eV, and 2 more had a value in only one of the searches. Rearranged structures are only met by chance, and it met one over 0.1 eV below the usual search's lowest in 1 of those cases. In one its lowest site was 1.6 eV (20%) higher.", "In 15 random cases on flat metals, two more layers with a finer k-mesh and more vacuum changed barriers by a mean of 0.01 eV (2% of their mean size) and at most 0.03 eV, and adsorption energies by a mean of 0.04 eV (1% or less of their mean size) and at most 0.14 eV. In 1 case the larger cell gave no barrier. In one more the two cells' lowest sites were unlike structures, 2.8 eV apart.", "In 11 random cases on flat metals, a wider cell changed barriers by a mean of 0.01 eV (3% of their mean size) and at most 0.07 eV, and adsorption energies by a mean of 0.04 eV (1% of their mean size) and at most 0.11 eV. In one more the two cells' lowest sites were unlike structures, 1.1 eV apart."], "meanings": "An adsorption energy is from the clean slab and the free atom, and is negative where the atom binds. A barrier for hopping is the highest saddle on the lowest route that was found from the adatom's lowest site to a copy of it, less that site's energy. A structure counts as rearranged, and not as a site, if an atom of the slab has left its place, or if the adatom lies over 2 Å below where it would touch the slab from above (by covalent radii).", "energies_eV": {"barrier for hopping, in the easiest direction": {"r²SCAN+rVV10": 0.518, "PBEsol": 0.501, "RPBE": 0.455}, "adsorption energy": {"r²SCAN+rVV10": -4.393, "PBEsol": -4.639, "RPBE": -3.745}}, "agreement_between_methods": ["The barrier for hopping spans 0.063 eV among these 3 methods, or 13% of their mean size.", "The adsorption energy spans 0.894 eV among these 3 methods, or 21% of their mean size.", "They agree on the sign of each energy that more than one of them gives."], "rates_per_second": {"about": "At 25, 100, 250 and 400 °C, for crossing one copy of that saddle from the site that its barrier counts from, by transition-state theory with no tunnelling or recrossing. Every method takes r²SCAN+rVV10's prefactors, which treat the adatom alone, on a held slab, as a quantum harmonic oscillator. The prefactors haven't been checked against measurements, and an error of 0.1 eV in a barrier changes a rate 49-fold at 25 °C and 5.6-fold at 400 °C.", "hopping, in the easiest direction": {"prefactor": "1.4e12, 1.4e12, 1.4e12, 1.4e12 (from vibrations of 1.3, 2.1 and 3.6 THz at the site, and 1.9 and 3.6 THz across the saddle)", "r²SCAN+rVV10": "2.4e3, 1.4e5, 1.4e7, 1.8e8", "PBEsol": "4.7e3, 2.4e5, 2.1e7, 2.4e8", "RPBE": "2.8e4, 9.9e5, 5.7e7, 5.4e8", "fastest_over_slowest": "12, 7.1, 4, 3"}}, "routes_in_r²SCAN+rVV10": {"barrier for hopping, in the easiest direction": "Routes of this height span the whole plane. On the corrected potential one of them has 1 move, of 2.7 Å, and advances by (0.9, -2.6) Å."}, "sites_and_saddles_in_r²SCAN+rVV10": {"lowest site": {"place": "a long bridge (the lattice's own site)", "nearest_neighbours_A": "2 Mo at 2.80, 1 Mo at 3.11, 1 Mo at 3.12", "height_over_the_clean_slab's_outermost_atom_A": 2.26, "most_displaced_atom_of_the_slab": "Mo, by 0.08 Å", "adatom's_Bader_charge_e": -0.29, "adatom's_Hirshfeld_moment_muB": 0.0, "change_in_the_work_function_eV": -0.08, "atoms_around_the_adatom_A": "Bi 0.00 0.00 0.00; Mo 0.95 1.35 -2.26; Mo -0.96 -1.34 -2.26; Mo 1.80 -1.28 -2.19; Mo -1.82 1.28 -2.19; Mo -0.01 0.00 -4.39"}, "saddle of the hop": {"energy_over_the_lowest_site_eV": 0.518, "place": "a short bridge", "nearest_neighbours_A": "2 Mo at 2.77", "height_over_the_clean_slab's_outermost_atom_A": 2.34, "most_displaced_atom_of_the_slab": "Mo, by 0.11 Å", "adatom's_Bader_charge_e": -0.22, "adatom's_Hirshfeld_moment_muB": 0.0, "change_in_the_work_function_eV": -0.09, "adatom's_rough_share_of_the_motion_along_the_path": 0.97, "atoms_around_the_adatom_A": "Bi 0.00 0.00 0.00; Mo -1.46 -0.02 -2.35; Mo 1.46 0.02 -2.35; Mo 0.44 2.53 -2.30; Mo -0.44 -2.53 -2.30; Mo -2.28 2.56 -2.32; Mo 2.28 -2.56 -2.32"}}, "clean_surface": {"work_function_eV": {"r²SCAN+rVV10": 4.75, "PBEsol": 4.72, "RPBE": 4.43}, "top_layer's_d_band_centre_from_the_Fermi_level_eV": {"r²SCAN+rVV10": {"Mo": -0.22}}}, "free_atom": {"moment_muB": {"r²SCAN+rVV10": 3.0, "PBEsol": 3.0, "RPBE": 3.0}}, "run_times": ["r²SCAN+rVV10 relaxation of a bulk metal in the DFT code (1 atoms): 9 s on 8 vCPUs (AMD EPYC).", "r²SCAN+rVV10 relaxation of a clean slab (64 atoms): 388 s on 16 vCPUs (AMD EPYC).", "search for sites and paths on the learned potential PET-MAD-S v1.6.0 (65 atoms): 200 s on 8 vCPUs (AMD EPYC).", "r²SCAN+rVV10 single points that steer the search in the DFT code, 2 runs (65 atoms): 50 to 502 s each on 16 vCPUs (Intel Xeon).", "search for sites and paths on the learned potential PET-OMAD-S v1.0.0, corrected to the DFT points so far, 2 runs (65 atoms): 127 to 307 s each on 8 vCPUs (AMD EPYC).", "r²SCAN+rVV10 points that settle a minimum, and its search for lower states, in the DFT code (65 atoms): 1,511 s on 16 vCPUs (Intel Xeon).", "r²SCAN+rVV10 points that settle a saddle, and its search for lower states, in the DFT code (65 atoms): 508 s on 16 vCPUs (AMD EPYC).", "r²SCAN+rVV10 single point of a clean slab, with the search for lower states, in the DFT code (64 atoms): 391 s on 16 vCPUs (AMD EPYC).", "r²SCAN+rVV10 states of a free atom in the DFT code (1 atoms): 44 s on 8 vCPUs (AMD EPYC).", "r²SCAN+rVV10 single points for the adatom's vibrations in the DFT code, 2 runs (65 atoms): 312 to 372 s each on 16 vCPUs (AMD EPYC 9755, Intel Xeon 6975P-C).", "PBEsol relaxation of a bulk metal in the DFT code (1 atoms): 7 s on 8 vCPUs (AMD EPYC).", "PBEsol relaxation of a clean slab, 2 runs (64 atoms): 19 to 195 s each on 16 vCPUs (AMD EPYC).", "PBEsol single point of a clean slab, with the search for lower states, in the DFT code (64 atoms): 199 s on 16 vCPUs (AMD EPYC).", "PBEsol states of a free atom in the DFT code (1 atoms): 13 s on 8 vCPUs (AMD EPYC).", "PBEsol points that settle a minimum, and its search for lower states, in the DFT code (65 atoms): 262 s on 16 vCPUs (AMD EPYC 9755).", "PBEsol points that settle a saddle, and its search for lower states, in the DFT code (65 atoms): 355 s on 16 vCPUs (AMD EPYC 9755).", "RPBE relaxation of a bulk metal in the DFT code (1 atoms): 7 s on 8 vCPUs (AMD EPYC).", "RPBE relaxation of a clean slab, 2 runs (64 atoms): 21 to 323 s each on 16 vCPUs (AMD EPYC).", "RPBE single point of a clean slab, with the search for lower states, in the DFT code (64 atoms): 215 s on 16 vCPUs (AMD EPYC).", "RPBE states of a free atom in the DFT code (1 atoms): 14 s on 8 vCPUs (AMD EPYC).", "RPBE points that settle a minimum, and its search for lower states, in the DFT code (65 atoms): 341 s on 16 vCPUs (Intel Xeon 6975P-C).", "RPBE points that settle a saddle, and its search for lower states, in the DFT code (65 atoms): 337 s on 16 vCPUs (Intel Xeon 6975P-C)."]}